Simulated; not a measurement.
{"formula": "KCr3F9", "space_group": "Amm2", "property": "magnetic ground state among collinear orders", "method": {"name": "r²SCAN+U (U = 1 eV on Cr)", "program": "dft", "known_error": "On oxides and halides with a U in our tests, it told rightly whether a magnet has a net moment or is an antiferromagnet in 158 of 184, missed measured ordered moments by 0.3 μB on average, and gave an order to 10 of 11 that really have none. Its competing phases and elements may have used any of our builds. Put on one zero, their energies agreed within 0.13 meV per atom in nine of ten, but about one magnetic run in fifty ended in another state."}, "notes": ["The moments are spins alone, and a site's is that within a sphere whose radius is about 0.4 of its atom's shortest bond.", "A label such as Cr1 counts that element's sites, in the structure's order.", "The polarisation is averaged over about 0.1 eV."], "caution": "Some of these results are doubtful; see the notes after them.", "values": {"magnetic_order": "ferromagnetic", "kind_of_order_is_decided_in_this_method": true, "net_moment_μB_per_formula_unit": 10.0, "magnetisation_T": 0.62, "site_moments_μB": {"Cr1": 2.7, "Cr2": 2.7}, "spin_polarisation_at_fermi_level_percent": 100, "whole_band_gap_of_the_insulating_spin_eV": 7.03, "list_of_orders": [{"order": "parallel spins", "energy_meV_per_magnetic_atom": 0}, {"order": "spins opposed in 1/3 of the Cr–Cr pairs at 3.69 Å, none at 3.93 Å and 2/3 at 6.39 Å", "energy_meV_per_magnetic_atom": 5.0}, {"order": "spins opposed in 2/3 of the Cr–Cr pairs at 3.69 Å, none at 3.93 Å and 1/3 at 6.39 Å", "energy_meV_per_magnetic_atom": 8.8}, {"order": "spins opposed in 2/3 of the Cr–Cr pairs at 3.69 Å, none at 3.93 Å and 2/3 at 6.39 Å", "energy_meV_per_magnetic_atom": 9.4}]}, "structure": {"cell": {"a": 3.941, "b": 7.395, "c": 12.839}, "sites": [["K", "2a", 0, 0, 0], ["Cr", "2b", 0.5, 0, 0.4499], ["Cr", "4e", 0.5, 0.2488, 0.7008], ["F", "2a", 0, 0, 0.4518], ["F", "2b", 0.5, 0, 0.152], ["F", "2b", 0.5, 0, 0.7454], ["F", "4d", 0, 0.2434, 0.1954], ["F", "4e", 0.5, 0.1936, 0.3481], ["F", "4e", 0.5, 0.1979, 0.5512]], "relaxed_in": "r²SCAN+U (U = 1 eV on Cr)", "starting_structure": "a calculated one from the Alexandria database"}, "ground_state": {"method": "r²SCAN+U", "program": "dft", "energy_above_hull_meV_per_atom": 13}, "notes_on_the_results": {"notes": ["By their coarse meshes of k-points, the list's energies can be several meV off.", "The crystal's relaxation began in space group P6/mmm with 13 atoms in the primitive cell, and didn't keep that symmetry.", "The lowest calculated mixture of competing phases rests on the fitted energy of Cr, with which that metal's compounds are usually off by 0.1 eV for each of its atoms, and seldom by over 0.3. Alloys and other metal-rich compounds of Cr are left out in r²SCAN+U, and one of them might lower the mixture.", "The pairs that F bridges at over 140° are Cr–F–Cr at 3.68 to 3.94 Å (143 to 179°).", "This is the lowest state found from eight collinear starts. The list's distances and energies, per Cr, are from rougher runs with fewer k-points, on the structure to which parallel spins first relaxed. With the two compared states relaxed and with the full k-points, the best other state lies 4.1 meV per Cr higher. The list leaves out further states, from +98 up.", "Parallel spins gain 10.8 meV per Cr by a distortion that changes the crystal's symmetry, to which an opposed order led, and the comparison allows for that.", "The electrons with a U may settle in several states, and this is the lowest that a search found in this cell.", "The ground state's Fermi level lies about 0.7 eV above a gap of about 1.5 eV, with 1 electron between them for every 13 atoms. It is a half-metal, with its gap in the minority spin.", "The crystal comes out as a metal with its U, which suits insulators: a U favours moments, and an order of charges or orbitals that would open a gap can be missed."]}}